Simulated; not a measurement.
{"formula": "Mg3NiO4", "space_group": "Pm-3m", "property": "infrared spectrum", "method": {"name": "PBEsol+U (U = 6.2 eV on Ni), from the harmonic vibrations at Γ and the Born charges", "program": "dft", "known_error": "In our tests of r²SCAN on 200 measured infrared and Raman lines of 41 crystals, half of the frequencies were within 1.6% and nine in ten within 7%, soft ones worst, but no intensity was compared with a measurement; none of those tests was in PBEsol+U."}, "notes": ["The lines are at their harmonic, transverse frequencies. Stability away from Γ wasn't calculated. Intensities are areas, averaged over directions and for a mole of the formula as it's written. A relative one has the largest as 100, and is null where symmetry forbids the line. Only the main shares of the kinetic energy are given. A line with no motion named may still stretch bonds.", "The remaining notes are on the crystal's structure and ground state.", "In our tests on oxides of divalent Mn or Ni, the gap in r²SCAN with a U was mostly too narrow, by up to 1.8 eV.", "r²SCAN+U can choose the wrong magnetic order, or give one to a crystal that really has none."], "structure": {"cell": {"a": 4.201}, "sites": [["Mg", "3c", 0, 0.5, 0.5], ["Ni", "1a", 0, 0, 0], ["O", "1b", 0.5, 0.5, 0.5], ["O", "3d", 0.5, 0, 0]], "relaxed_in": "r²SCAN+U (U = 2.4 eV on Ni)", "starting_structure": "a calculated one from the Materials Project"}, "values": {"infrared_active_lines": 5, "strongest_line_cm-1": 407, "its_intensity_km_per_mol": 2898, "total_intensity_km_per_mol": 4665, "highest_polar_longitudinal_frequency_cm-1": 655, "lines": [{"frequency_cm-1": 218, "symmetry": "T1u", "relative_intensity": 0, "raman_active": false, "kinetic_energy": "Ni 55%, Mg 30%"}, {"frequency_cm-1": 269, "symmetry": "T2u", "relative_intensity": null, "raman_active": false, "kinetic_energy": "Mg 80%, O 20%"}, {"frequency_cm-1": 381, "symmetry": "T1u", "relative_intensity": 60, "raman_active": false, "kinetic_energy": "Mg 52%, O 36%", "motion": "stretches Ni–O and Mg–O"}, {"frequency_cm-1": 407, "symmetry": "T1u", "relative_intensity": 100, "raman_active": false, "kinetic_energy": "Mg 63%, O 37%", "motion": "stretches Mg–O"}, {"frequency_cm-1": 430, "symmetry": "T1u", "relative_intensity": 0, "raman_active": false, "kinetic_energy": "O 81%, Mg 16%"}, {"frequency_cm-1": 451, "symmetry": "T2u", "relative_intensity": null, "raman_active": false, "kinetic_energy": "O 80%, Mg 20%", "motion": "stretches Mg–O"}, {"frequency_cm-1": 521, "symmetry": "T1u", "relative_intensity": 0, "raman_active": false, "kinetic_energy": "O 99%", "motion": "stretches Mg–O"}]}, "ground_state": {"method": "r²SCAN+U", "program": "dft", "energy_above_hull_meV_per_atom": 0, "magnetic_order": "antiferromagnetic"}, "notes_on_the_results": {"notes": ["Perturbation theory here doesn't take r²SCAN+U with spin, so the crystal was relaxed again in PBEsol+U, with a U of 6.2 eV on Ni. These results are for that crystal, and the structure that is given is the one from which it began. The new cell is the same size, and its gap on the k-mesh is 3.64 eV.", "By symmetry, the optical modes are 5T1u, seen in infrared spectra alone; and 2T2u, seen in neither.", "The Born charges, as means over directions and each element's atoms, are 2.00 for Mg, 2.03 for Ni and −2.01 for O. A flat surface's strongest phonon polariton, at which the permittivity is −1, lies at 612 cm⁻¹."]}, "run_times": {"this_property": ["PBEsol+U single point, 2 runs (16 atoms, spin-polarised): 11 s (4×4×4 k-mesh) and 18 s (7×7×7 k-mesh) on 4 vCPUs.", "PBEsol+U relaxation (16 atoms, 4×4×4 k-mesh, spin-polarised, 4 steps): 25 s on 4 vCPUs (AMD EPYC).", "PBEsol+U single point with band energies, 3 runs (16 atoms, 7×7×7 k-mesh, spin-polarised): from 19 s (bands at 34 k-points) to 21 s (bands at 17 k-points) on 4 vCPUs, summing to 59 s.", "PBEsol+U DFPT Γ-point phonons, permittivity and Born charges with their ground state (16 atoms, 4×4×4 k-mesh, 6×6×6 k-mesh for the field's response in a reduced basis, spin-polarised): 59 s on 16 vCPUs (AMD EPYC).", "Together these used 23 vCPU-minutes."]}}